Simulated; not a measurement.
{"formula": "Ti2NbAuC", "space_group": "P4/mmm", "property": "Bader charges", "method": {"name": "r²SCAN, with Bader's analysis of the density", "program": "our DFT code", "known_error": "In our tests on over 100 crystals, our DFT code's and VASP's mean charges of an element differed by 0.01 e in the median, and by about 0.3 e at most, in perchlorates, where our DFT code's match a calculation with all the electrons."}, "notes": ["A Bader charge is not an oxidation state: in a salt it's usually smaller, and in an alloy it also counts how the atoms share the space.", "Our own script averages the atoms' charges, and gives any maximum of the density on a bond between two like atoms of a non-metal or metalloid to those atoms.", "Electrons between the atoms, as in an electride, count as an atom's unless the density has a maximum there.", "The values leave out spin–orbit coupling."], "caution": "The crystal's structure or ground state is in some doubt; see the notes after the results.", "values": {"mean_charges_e": {"Ti": 1.49, "Nb": 1.3, "Au": -2.09, "C": -2.19}, "mean_basin_volumes_Å3": {"Ti": 10.1, "Nb": 14.2, "Au": 27.7, "C": 12.4}}, "structure": {"cell": {"a": 4.184, "c": 4.262}, "sites": [["Ti", "2e", 0, 0.5, 0.5], ["Nb", "1a", 0, 0, 0], ["Au", "1c", 0.5, 0.5, 0], ["C", "1b", 0, 0, 0.5]], "relaxed_in": "r²SCAN", "starting_structure": "a calculated one from the Alexandria database"}, "ground_state": {"method": "r²SCAN", "program": "our DFT code", "energy_above_hull_meV_per_atom": 75, "magnetic_order": "ferromagnetic"}, "notes_on_the_results": {"notes": ["The remaining notes are on the crystal's structure and ground state.", "DFT often gives a metal weak moments that the real one lacks, so this one's may not be real."]}, "run_times": {"this_property": ["Our DFT code, r²SCAN single point with Bader charges (5 atoms, 1,134 k-points, spin-polarised): 26 s on 4 vCPUs (AMD EPYC)."]}}